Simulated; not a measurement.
{"material": "ZrO2 with Be on 3.12% of the cation sites and compensating vacancies on 1.56% of the O sites, as a (111) film at -2% biaxial strain", "wanted": "its permittivity, stiffness and piezoelectric constants", "series": ["ZrO2 with 1 X on cation sites and 1 anion vacancy, in a cell of 32 formula units, as a (111) film at -2% strain: the element X changes", "Fluorite oxides with 1 Be on cation sites and 1 anion vacancy, in a cell of 32 formula units, as a (111) film at -2% strain: the host changes", "ZrO2 with 1 Be on cation sites and 1 anion vacancy, in a cell of 32 formula units, as a (111) film: the strain changes"], "method": "Plane-wave PAW DFT in our DFT code, at 0 K, in a neutral periodic cell of 32 formula units, Zr31BeO63, with a smooth cutoff centred at 570 eV (510 in HSE06). Structures were searched with the learned potential PET-MAD, and relaxed on the forces of r²SCAN+rVV10. The cations are in one fixed quasi-random arrangement. Vacancies and guest anions are on the lowest sites that a search of each stress-free phase found. The search for the tetragonal phase leans against forms in which Hf and Zr lose their eighth bond, so such a form can lie lower. The film is a bulk cell with no surfaces, whose plane is held at this strain from the same composition's stress-free polar phase (positive is tensile). It can stretch and shear out of that plane. The other phases are clamped to that plane, each in the lowest of the orientations that fit it best. One that wasn't found may last in an orientation that fits less well. Values in r²SCAN, PBEsol and LDA are each relaxed again in that functional, on its own lattice. Gaps are between the last filled and the first empty level on four k-points that include Γ, after a search for lower electronic states, and HSE06's are on the r²SCAN+rVV10 structures. Optical permittivities and Born charges are by perturbation theory, on k-points that our DFT code refines. The ions' harmonic response, the stiffness and the Berry phases are by finite differences on the k-point (¼, ¼, ¼).", "definitions": "Permittivities are relative and at fixed strain, stiffnesses are at fixed field, and piezoelectric constants are the proper ones. All are those of one domain, with no part from moving walls, hopping defects or a change of phase. Axes 1, 2 and 3 are x, y and z, which lie along or near each cell's a, b and c. In the polar phase a is the long axis, and c points along the polarisation as counted from the fluorite structure. The tetragonal phase has a cell like the fluorite's, and its fourfold axis is that of its largest shift, which is usually a. d33f is along the normal of the film, with the plane across it clamped. A mean is a third of the trace. Stiffnesses are the slopes of the stress in the strained state, and C13 is that of σ3. The effective polar frequency is that at which one vibration with all the Born charges' strength would give the ions' part of the permittivity. The shifts are means along axis 3, for a field or a strain along it, and linearity is tested only there. Coordinations are Hoppe's effective ones.", "known_errors": ["Mean errors of r²SCAN+rVV10 against measurements at room temperature, with marks that were set beforehand: monoclinic and polar fluorites' static permittivity, 17% on 4 values (mark 25%); bulk yttria-stabilised zirconia's static permittivity, 21% on 4 values (mark 20%) and 44% on 1 change with doping, which misses; doped tetragonal and cubic films' static permittivity, 41% on 6 values (mark 25%), which misses; yttria-stabilised zirconia's optical permittivity, 9% on 1 value (mark 10%).", "For HfO2 and its alloys alone, the sizes were off by these amounts: static permittivity −31 to +145% (8 values).", "For ZrO2 and its alloys alone, the sizes were off by these amounts: static permittivity −11 to +27% (6 values); optical permittivity +9% (1 value).", "Laboratories differ by up to about half on these permittivities. Stiffnesses, piezoelectric constants, strained films and uncompensated vacancies weren't checked against measurements.", "Against denser k-meshes, in one or two doped cells, the semilocal permittivities, stiffnesses and e33 moved by 0.2% at most, and the shears' e by under 2%, but the one k-point splits tetragonal HfO2's two equal principal values by up to 6%.", "In 16 polar cells VASP, along our DFT code's patterns of shifts, differed on average by 2.9% in the ions' part of ε33, 3.7% in e33 and 0.6% in C33.", "In 3 doped hafnias, the standard deviation between two or three quasi-random arrangements was 0 to 2% in the monoclinic phase's mean static permittivity, 1 to 5% in the polar one's, 18 to 39% in the tetragonal one's and 7 to 43% in e33.", "In 5 doped zirconias, the standard deviation between two or three quasi-random arrangements was 0 to 1% in the monoclinic phase's mean static permittivity, 1 to 10% in the polar one's, 2 to 7% in the tetragonal one's and 3 to 32% in e33."], "doubts": ["Some of these results are doubtful; see the notes after them."], "phases": {"polar orthorhombic (Pca2₁)": {"mean_static_permittivity": {"r²SCAN+rVV10": 23.6, "r²SCAN": 24.3, "PBEsol": 24.9, "LDA": 23.4}, "static_permittivity_normal_to_the_film": {"r²SCAN+rVV10": 25.4, "r²SCAN": 26.4, "PBEsol": 26.9, "LDA": 25.1}, "static_permittivity_11_22_33": {"r²SCAN+rVV10": [20.2, 24.6, 26.0], "r²SCAN": [20.6, 25.5, 26.8], "PBEsol": [21.4, 26.5, 26.9], "LDA": [20.1, 24.7, 25.4]}, "mean_optical_permittivity": {"r²SCAN+rVV10": 4.99, "r²SCAN": 4.96, "PBEsol": 5.44, "LDA": 5.43}, "e33_C_per_m2": {"r²SCAN+rVV10": -2.43, "r²SCAN": -2.18, "PBEsol": -2.33, "LDA": -2.66}, "e31_C_per_m2": {"r²SCAN+rVV10": -1.22, "r²SCAN": -1.37, "PBEsol": -1.13, "LDA": -0.91}, "e32_C_per_m2": {"r²SCAN+rVV10": -1.95, "r²SCAN": -1.92, "PBEsol": -1.87, "LDA": -1.87}, "e15_C_per_m2": {"r²SCAN+rVV10": -0.1, "r²SCAN": -0.13, "PBEsol": -0.1, "LDA": -0.04}, "e24_C_per_m2": {"r²SCAN+rVV10": 0.67, "r²SCAN": 0.68, "PBEsol": 0.72, "LDA": 0.72}, "d33f_pm_per_V": {"r²SCAN+rVV10": -3.54, "r²SCAN": -3.71, "PBEsol": -3.45, "LDA": -3.21}, "C11_C22_C33_GPa": {"r²SCAN+rVV10": [390, 376, 337], "r²SCAN": [376, 377, 350], "PBEsol": [377, 363, 329], "LDA": [406, 379, 327]}, "C23_C13_C12_GPa": {"r²SCAN+rVV10": [123, 127, 168], "r²SCAN": [125, 122, 159], "PBEsol": [123, 127, 165], "LDA": [127, 141, 183]}, "C44_C55_C66_GPa": {"r²SCAN+rVV10": [86, 94, 124], "r²SCAN": [84, 89, 119], "PBEsol": [80, 88, 118], "LDA": [85, 96, 127]}, "gap_eV": {"r²SCAN+rVV10": 3.95, "r²SCAN": 4.02, "PBEsol": 3.53, "LDA": 3.49, "HSE06": 5.08}, "lattice_constants_A": {"r²SCAN+rVV10": [5.227, 5.039, 5.029], "r²SCAN": [5.242, 5.051, 5.045], "PBEsol": [5.214, 5.03, 5.019], "LDA": [5.171, 4.995, 4.978]}, "what_explains_them_in_r²SCAN+rVV10": {"angles_deg": [88.6, 88.7, 88.6], "volume_per_cation_site_A3": 33.09, "density_g_per_cm3": 6.03, "by_element": {"Be": {"coordination": 3.0, "bond_A": 1.564, "bader_charge_e": 1.76, "mean_born_charge_e": 2.01, "shift_against_O_pm_per_MV_per_cm": 0.01, "shift_against_O_pm_per_percent_of_strain": 0.23}, "Zr": {"coordination": 6.7, "bond_A": 2.128, "bader_charge_e": 2.68, "mean_born_charge_e": 5.36, "shift_against_O_pm_per_MV_per_cm": 0.87, "shift_against_O_pm_per_percent_of_strain": -1.61}, "O": {"coordination": 3.3, "bond_A": 2.102, "bader_charge_e": -1.35, "mean_born_charge_e": -2.67}}, "mean_stress_in_the_plane_GPa": -8.0, "anions'_mean_polar_shift_A": 0.287, "vacancies'_and_guest_anions'_sites": [{"what": "anion vacancy", "bonded_sites": ["Be", "Zr", "Zr", "Zr"], "nearest_dopant_A": 2.1}], "effective_polar_frequency_per_cm": 319, "ions'_part_of_the_permittivity_33": {"linear": 21.1, "between fields of ±1 MV/cm": 21.1}, "with_the_ions_clamped": {"e33_C_per_m2": 0.63, "C33_GPa": 437}, "ions'_part_of_e33_C_per_m2": {"linear": -3.07, "between strains of ±0.5%": -3.07}}}, "tetragonal (P4₂/nmc)": {"orientation": "It has its fourfold axis at about 55° to the film's normal.", "mean_static_permittivity": {"r²SCAN+rVV10": 40.9, "r²SCAN": 44.5, "PBEsol": 43.0, "LDA": 35.5}, "static_permittivity_normal_to_the_film": {"r²SCAN+rVV10": 50.4, "r²SCAN": 55.6, "PBEsol": 52.2, "LDA": 41.0}, "static_permittivity's_principal_values": {"r²SCAN+rVV10": [19.6, 38.8, 64.4], "r²SCAN": [19.8, 41.1, 72.4], "PBEsol": [21.1, 41.8, 66.2], "LDA": [21.4, 36.1, 49.1]}, "mean_optical_permittivity": {"r²SCAN+rVV10": 5.0, "r²SCAN": 4.96, "PBEsol": 5.45, "LDA": 5.48}, "gap_eV": {"r²SCAN+rVV10": 4.54, "r²SCAN": 4.56, "PBEsol": 4.03, "LDA": 3.98, "HSE06": 5.69}, "lattice_constants_A": {"r²SCAN+rVV10": [5.203, 5.067, 5.066], "r²SCAN": [5.231, 5.08, 5.08], "PBEsol": [5.186, 5.058, 5.057], "LDA": [5.113, 5.016, 5.011]}, "share_of_Hf_and_Zr_with_eight_bonds_of_those_that_vacancies_allow": {"r²SCAN+rVV10": 0.85, "r²SCAN": 0.7, "PBEsol": 0.85, "LDA": 0.88}, "what_explains_them_in_r²SCAN+rVV10": {"angles_deg": [87.9, 88.5, 88.6], "volume_per_cation_site_A3": 33.34, "density_g_per_cm3": 5.983, "by_element": {"Be": {"coordination": 3.9, "bond_A": 1.672, "bader_charge_e": 1.76, "mean_born_charge_e": 2.05, "shift_against_O_pm_per_MV_per_cm": 0.7}, "Zr": {"coordination": 6.6, "bond_A": 2.143, "bader_charge_e": 2.69, "mean_born_charge_e": 5.38, "shift_against_O_pm_per_MV_per_cm": 2.3}, "O": {"coordination": 3.2, "bond_A": 2.119, "bader_charge_e": -1.35, "mean_born_charge_e": -2.68}}, "mean_stress_in_the_plane_GPa": -2.2, "anions'_mean_tetragonal_shift_along_a_b_c_A": [0.27, 0.04, 0.04], "vacancies'_and_guest_anions'_sites": [{"what": "anion vacancy", "bonded_sites": ["Be", "Zr", "Zr", "Zr"], "nearest_dopant_A": 2.0}], "effective_polar_frequency_per_cm": 228, "ions'_part_of_the_permittivity_33": {"linear": 45.6, "between fields of ±1 MV/cm": 55.1}}}, "monoclinic (P2₁/c)": {"not_found": "It relaxed to a structure nearer to the tetragonal phase. It ended 0.30 Å rms from the pure tetragonal phase, with 1 atom over 0.7 Å from its sites, and 32% of the way to the monoclinic phase."}}, "changes": {"from": "ZrO2 with Be on 3.12% of the cation sites and compensating vacancies on 1.56% of the O sites, as a (111) film at 0% biaxial strain", "the polar phase's static permittivity normal to the film": {"r²SCAN+rVV10": -1.8, "r²SCAN": -3.1, "PBEsol": -6.9, "LDA": -9.3, "methods_agree_on_the_sign": "yes"}, "the polar phase's e33, in C/m²": {"r²SCAN+rVV10": -0.21, "r²SCAN": 0.03, "PBEsol": 0.59, "LDA": 0.92, "methods_agree_on_the_sign": "no"}, "the polar phase's d33 with its plane clamped, in pm/V": {"r²SCAN+rVV10": -1.53, "r²SCAN": -1.98, "PBEsol": -2.8, "LDA": -3.39, "methods_agree_on_the_sign": "yes"}, "the tetragonal phase's static permittivity normal to the film, with its fourfold axis at about 55° to the film's normal": {"r²SCAN+rVV10": 13.3, "r²SCAN": 14.3, "PBEsol": 12.9, "LDA": 7.9, "methods_agree_on_the_sign": "yes"}}, "r²SCAN+rVV10_structure_of_the_polar_phase": {"cell_A": [[10.454, 0.126, 0.112], [0.125, 10.077, 0.112], [0.125, 0.126, 10.056]], "fractional_positions": {"Be": "0.9580 0.0847 0.9887", "Zr": "0.9849 0.9909 0.5029; 0.0023 0.7421 0.7446; 0.0158 0.7600 0.2453; 0.9843 0.4857 0.0032; 0.9838 0.4902 0.4968; 0.0160 0.2560 0.7527; 0.0163 0.2521 0.2499; 0.7718 0.9852 0.7585; 0.7724 0.9824 0.2427; 0.7374 0.7573 0.0026; 0.7351 0.7585 0.5006; 0.7645 0.4842 0.7506; 0.7652 0.4879 0.2490; 0.7321 0.2552 0.0030; 0.7364 0.2543 0.4988; 0.4844 0.9902 0.0007; 0.4917 0.9905 0.4952; 0.5163 0.7574 0.7514; 0.5174 0.7554 0.2519; 0.4868 0.4885 0.0036; 0.4868 0.4914 0.4997; 0.5182 0.2578 0.7509; 0.5168 0.2534 0.2536; 0.2733 0.0005 0.7386; 0.2635 0.9840 0.2467; 0.2382 0.7489 0.0065; 0.2345 0.7596 0.5038; 0.2645 0.4921 0.7527; 0.2641 0.4867 0.2540; 0.2341 0.2560 0.0018; 0.2332 0.2606 0.5008", "O": "0.8716 0.8387 0.8701; 0.8817 0.8535 0.6220; 0.8717 0.8550 0.3782; 0.8678 0.8305 0.1333; 0.9361 0.5712 0.8121; 0.8171 0.5878 0.5700; 0.9346 0.5849 0.3123; 0.8119 0.5773 0.0605; 0.8682 0.3460 0.8767; 0.8845 0.3509 0.6236; 0.8689 0.3533 0.3751; 0.8814 0.3481 0.1262; 0.9441 0.0826 0.8321; 0.8203 0.0897 0.5791; 0.9335 0.0865 0.3222; 0.8251 0.0846 0.0636; 0.6163 0.8893 0.8746; 0.6363 0.8949 0.6258; 0.6212 0.8898 0.3722; 0.6299 0.8957 0.1236; 0.6834 0.6555 0.8147; 0.5643 0.6595 0.5695; 0.6848 0.6562 0.3218; 0.5661 0.6565 0.0700; 0.6169 0.3916 0.8746; 0.6348 0.3917 0.6238; 0.6181 0.3907 0.3744; 0.6318 0.3907 0.1262; 0.6874 0.1575 0.8197; 0.5649 0.1608 0.5645; 0.6867 0.1553 0.3175; 0.5656 0.1579 0.0670; 0.3524 0.8629 0.8744; 0.3867 0.8549 0.6219; 0.3688 0.8505 0.3749; 0.3866 0.8487 0.1227; 0.4266 0.5932 0.8240; 0.3155 0.5893 0.5714; 0.4345 0.5839 0.3175; 0.3168 0.5833 0.0737; 0.3687 0.3552 0.8762; 0.3821 0.3558 0.6274; 0.3693 0.3519 0.3781; 0.3833 0.3501 0.1265; 0.4395 0.0868 0.8130; 0.3205 0.0883 0.5612; 0.4362 0.0812 0.3117; 0.3159 0.0859 0.0674; 0.1302 0.8918 0.6473; 0.1196 0.8937 0.3798; 0.1410 0.8821 0.1220; 0.1772 0.6747 0.8214; 0.0632 0.6602 0.5634; 0.1856 0.6571 0.3227; 0.0653 0.6531 0.0668; 0.1193 0.3938 0.8738; 0.1330 0.3958 0.6250; 0.1171 0.3886 0.3746; 0.1335 0.3913 0.1264; 0.1891 0.1605 0.8174; 0.0694 0.1566 0.5720; 0.1866 0.1574 0.3167; 0.0613 0.1613 0.0605"}}, "notes_on_the_results": {"doubts": ["In r²SCAN the tetragonal cell has distorted with the cell's own period, and only 70% of the Hf and Zr that could have eight bonds keep them. That can halve its permittivity. The other methods are in a less distorted form.", "The tetragonal phase's ions don't respond linearly to fields of ±1 MV/cm in r²SCAN+rVV10, so its linear values may hold only for much smaller ones."]}, "run_times": ["one phase's search with PET-MAD, and its r²SCAN+rVV10 relaxations in our DFT code, 6 runs (95 atoms): 402 to 1,443 s each on 8 vCPUs (AMD EPYC).", "one phase's r²SCAN+rVV10 relaxations in our DFT code as a clamped film, with starts and steps from PET-MAD, 3 runs (95 atoms): 163 to 368 s each on 8 vCPUs (AMD EPYC, Intel Xeon).", "r²SCAN+rVV10 relaxations and responses to fields and strains, for 2 phases, in our DFT code (95 atoms): 4,702 s on 16 vCPUs (Intel Xeon).", "the phases relaxed again in r²SCAN, in our DFT code, with steps from PET-MAD (95 atoms): 792 s on 8 vCPUs (Intel Xeon).", "r²SCAN relaxations and responses to fields and strains, for 2 phases, in our DFT code (95 atoms): 1,429 s on 16 vCPUs (AMD EPYC).", "the phases relaxed again in PBEsol, in our DFT code, with steps from PET-MAD (95 atoms): 125 s on 8 vCPUs (Intel Xeon).", "PBEsol relaxations and responses to fields and strains, for 2 phases, in our DFT code (95 atoms): 1,406 s on 16 vCPUs (Intel Xeon).", "the phases relaxed again in LDA, in our DFT code, with steps from PET-MAD (95 atoms): 92 s on 8 vCPUs (Intel Xeon).", "LDA relaxations and responses to fields and strains, for 2 phases, in our DFT code (95 atoms): 433 s on 16 vCPUs (AMD EPYC).", "HSE06 single points in our DFT code, with a search for lower electronic states (95 atoms): 17 s on one H100."]}